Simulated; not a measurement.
{"formula": "Na2MgThS4", "space_group": "P2/m", "property": "refractive index and optical absorption", "method": {"name": "r²SCAN by independent particles, moved to HSE06's gap, without excitons, local fields, phonons or spin–orbit coupling", "program": "dft", "known_error": "In our tests on 54 crystals with direct gaps over 1.2 eV, it missed the refractive index measured below the gap by 3% on average, while Abbe numbers were about a quarter too high, and absorption near the edge was often only half the measured."}, "notes": ["The onsets share the error of HSE06's gap. In our tests on 150 semiconductors to which it gave 1 to 4 eV, HSE06 missed the measured gap by 0.3 eV on average, and was up to about 1 eV too narrow in ionic ones.", "The remaining notes are on the crystal's structure and ground state.", "The gap in r²SCAN is typically 20 to 30% too narrow, by our tests."], "structure": {"cell": {"a": 6.741, "b": 4.034, "c": 7.019, "beta": 108.99}, "sites": [["Na", "1a", 0, 0, 0], ["Na", "1e", 0.5, 0.5, 0], ["Mg", "1f", 0, 0.5, 0.5], ["Th", "1g", 0.5, 0, 0.5], ["S", "2m", 0.231, 0, 0.721], ["S", "2n", 0.249, 0.5, 0.267]], "relaxed_in": "r²SCAN", "starting_structure": "a calculated one from the Alexandria database"}, "values": {"refractive_index_at_long_wavelengths": 2.21, "electronic_permittivity": 4.87, "refractive_index_at_589_nm": 2.31, "refractive_index_at_589_nm_by_polarisation": {"at 29° from c": 2.22, "along b": 2.34, "at 10° from a": 2.36}, "birefringence_at_long_wavelengths": 0.111, "birefringence_at_589_nm": 0.133, "abbe_number": 16, "onset_of_direct_absorption_at_1_per_μm_eV": 3.67, "onset_above_band_gap_eV": 0.53, "onset_of_direct_absorption_at_10_per_μm_eV": 4.17, "direct_absorption_at_589_nm_per_μm": 0, "efficiency_of_an_ideal_solar_cell_0.5_μm_thick_by_direct_absorption_percent": 0.8}, "ground_state": {"method": "r²SCAN", "program": "dft", "energy_above_hull_meV_per_atom": 40, "magnetic_order": "none"}, "notes_on_the_results": {"notes": ["Every transition is moved up by 0.44 eV, which makes the least direct gap 3.17 eV, as in HSE06. The band gap in HSE06 is 3.14 eV, and without phonons nothing is absorbed between the two.", "The transition across r²SCAN's least direct gap, at Γ, is weak: its Kane energy 2|p|²/m is 0.04 eV, as a mean over polarisations. The first transition at that point whose mean Kane energy is 1 eV or more lies 1.05 eV higher.", "Direct absorption that is under 1 per μm, but can still matter in a thick piece, begins at the least direct gap of 3.17 eV.", "Some polarisation reaches 1 per μm at 3.60 eV, and at 4.05 eV all of them do, a spread of 0.46 eV. The first polarisation lies nearly perpendicular to the bc plane and the last at 15° from c, 83° apart.", "Up to 10 eV, the mean ε₂, smoothed by 0.1 eV, has peaks of 7.6 at 5.4 eV, 7.1 at 7.7 eV and 7.6 at 8.3 eV.", "Sunlight (AM1.5G) offers 1.2 mA/cm² above the band gap of 3.14 eV, of which a film 500 nm thick on a mirror, with no reflection at its front, absorbs 0.3. With only the radiative loss of a perfect absorber with that gap, a film's efficiency would be 0.8%."]}, "run_times": {"this_property": ["HSE06 single point with band energies (8 atoms, 54 k-points, bands at 7 k-points): 14 s on 16 vCPUs (Intel Xeon).", "r²SCAN single point with independent-particle optics (8 atoms, 96 k-points, 24-point k-mesh for the optics, 79 bands, k·p interpolation between the k-points): 60 s on 4 vCPUs (Intel Xeon).", "r²SCAN single point with independent-particle optics (8 atoms, 96 k-points, 1 k-point for the optics, 28 empty bands): 19 s on 4 vCPUs (Intel Xeon).", "Together these used 9.0 vCPU-minutes."]}}